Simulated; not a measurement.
{"what": "The passage of one Sb atom through monolayer GaS with one S vacancy in the upper face.", "series": ["Metals through monolayer GaS with one S vacancy in the upper face (the metal changes)", "Sb through openings in monolayer GaS (the opening changes)", "Sb through sheets with one chalcogen vacancy in the upper face (the sheet changes)"], "method": "Plane-wave PAW DFT in our DFT code, with a smooth cutoff about 360 eV, Gaussian smearing of 0.01 eV, a dipole correction and a search for lower electronic states at each minimum and top. Structures, and every value that names no other method, are from r²SCAN+rVV10 on Γ alone, at its own lattice constant. The values of HSE06+rVV10, rev-vdW-DF2, RPBE are single points at those structures, and not their own minima or saddles. HSE06's rVV10 has our DFT code's own fitted damping. RPBE has no dispersion. Each value under energies includes the change that r²SCAN+rVV10 gave on a Γ-centred 3×3 k-mesh. The periodic cell is neutral, with one guest, and the sheet free-standing, with no substrate, metal film or field. Energies are static, with no zero-point or thermal terms, and with collinear spin and no spin–orbit coupling.", "search": "The learned potential PET-MAD-S 1.6 proposed the structures: it dropped the atom on up to ten spots of each face (or of one, where they're alike) and put it at 16 random places in the sheet, all within 2.7 Å of the defect's middle, and relaxed 13 ways through, of which 3 had their minima relaxed in DFT. The minima and tops given here were then relaxed in r²SCAN+rVV10, with every atom free and the cell fixed, the tops by a climbing elastic band. The atom was also dropped into the widest channel in r²SCAN+rVV10 itself. The path is the lowest over all those hops, which may be joined through copies by symmetry. Hops that looked far lower than the highest weren't climbed. No path was tried on which the atom stays behind in place of one of the sheet's, so a lower route may exist. The landings and the path were chosen on the coarser k-mesh. In choosing the deepest minimum, one more within 0.15 eV of the lowest was also compared on the finer one.", "lab_check": "The barriers are unchecked, as we found no measured one for a metal's passage through a known opening. Against related measurements, mostly on supported sheets or bulk crystals, r²SCAN+rVV10 missed two of our marks. Taking a top under the free atom's energy plus 0.3 eV as passable, it gave 4 of 5 reported outcomes (3 of them inferred with DFT's help), but not the only one that was blocked, Au at bilayer silica. For K on graphene it gave a binding 46% (0.46 eV) stronger, and a height just over 7% lower, than those on graphite, against marks of 25% and 7%. It met our marks on 6 bond lengths in graphene's holes (1.2% off on average; 4 are EXAFS fits of N-doped carbon powders) and on adatoms' sites and magnetism (5 of 6 right, but not Co's site).", "known_errors": "The search can miss a lower path or minimum. A second one, with other random starts and twice the effort, moved 5 of 58 random cases' barriers by over 0.1 eV: one down by 0.4 eV (53%), and four up by 8 to 14%. Another learned potential led DFT to a barrier over 0.1 eV lower in 2 of 27 (by 4 to 5%), and to such a deeper minimum in 1 of 28 (by 7% of its binding). Cells about twice as large moved 10 barriers by 0.05 eV on average (1.5% of their mean, but 45% of the smallest), and their binding energies by up to 7%, though the cases that depend most on the k-mesh weren't among them. In 4 cases VASP, on the same structures, differed by up to 0.02 eV in the barrier (at most 8%) and up to 0.13 eV in the binding energy (29% of that one).", "definitions": "A minimum counts if the guest has pulled none of the sheet's atoms from its place and lies within 3.5 Å of the defect's axis, or else only where no other was found. A landing is the lowest such one that an atom dropped from that side relaxed into, which can lie within the sheet, or at which the proposed paths stopped at over 2.8 Å from the middle on that side, if the way from there has the same top. A barrier is the path's top over that landing, so it leaves out the energy to get away again afterwards. The binding energy is the free atom's and the empty sheet's, less that of the deepest minimum that counts, which needn't lie on the path. A height is over the sheet's middle plane, as that lies about the atom. The solid metal is rhombohedral Sb. An atom is out of its place if it has lost over half of its bonds or, except at a landing, if the guest has taken its site. Such exchanges weren't searched for, and can lie much deeper.", "doubts": ["Some of these results are doubtful; see the notes after them."], "empty_sheet": {"cell": "Ga32S31", "unstrained_lattice_constant_A": 3.577, "faces_are_alike": false, "widest_straight_channel_radius_to_the_nuclei_A": 1.96, "cell_moment_muB": {"r²SCAN+rVV10": 0.0, "HSE06+rVV10": 0.0, "rev-vdW-DF2": 0.0, "RPBE": 0.0}, "highest_filled_and_lowest_empty_level_from_the_upper_vacuum_eV": {"r²SCAN+rVV10": [-6.12, -4.05], "HSE06+rVV10": [-6.36, -3.89]}, "about": "This is the lowest form that was found from starts near the plain cut. One whose atoms have hopped to other sites could be lower.", "largest_move_as_the_opening_relaxed_A": 0.27}, "free_atom_moment_muB": {"r²SCAN+rVV10": 3.0, "HSE06+rVV10": 3.0, "rev-vdW-DF2": 3.0, "RPBE": 3.0}, "energies": {"barrier_from_above_eV": {"r²SCAN+rVV10": 4.03, "HSE06+rVV10": 3.98, "rev-vdW-DF2": 3.59, "RPBE": 3.32}, "barrier_from_below_eV": {"r²SCAN+rVV10": 1.33, "HSE06+rVV10": 1.24, "rev-vdW-DF2": 1.13, "RPBE": 1.43}, "binding_energy_eV": {"r²SCAN+rVV10": 2.96, "HSE06+rVV10": 3.07, "rev-vdW-DF2": 2.61, "RPBE": 1.64}, "top_over_the_free_atom_eV": {"r²SCAN+rVV10": 1.16, "HSE06+rVV10": 1.02, "rev-vdW-DF2": 0.92, "RPBE": 1.52}, "top_over_the_deepest_minimum_eV": {"r²SCAN+rVV10": 4.12, "HSE06+rVV10": 4.1, "rev-vdW-DF2": 3.53, "RPBE": 3.17}, "deepest_minimum_over_the_solid_metal_eV": {"r²SCAN+rVV10": -0.17}, "top_over_the_solid_metal_eV": {"r²SCAN+rVV10": 3.95}, "deepest_minimum_over_an_adatom_on_the_perfect_sheet_eV": {"r²SCAN+rVV10": -2.79, "HSE06+rVV10": -2.86, "rev-vdW-DF2": -2.39, "RPBE": -1.73}, "top_over_an_adatom_on_the_perfect_sheet_eV": {"r²SCAN+rVV10": 1.34, "HSE06+rVV10": 1.24, "rev-vdW-DF2": 1.14, "RPBE": 1.43}}, "agreement": {"barrier_from_above": "The 4 functionals span 0.71 eV (18% of r²SCAN+rVV10's value), and agree on the sign.", "binding_energy": "The 4 functionals span 1.43 eV (48% of r²SCAN+rVV10's value), and agree on the sign.", "top_over_the_free_atom": "The 4 functionals span 0.60 eV (52% of r²SCAN+rVV10's value), and agree on the sign."}, "rates": {"about": "log₁₀ of the passages a second of an atom at the upper landing, by Arrhenius's law with an assumed, and not calculated, attempt frequency of 10¹³ per second. It leaves out getting away on the far side, and the atom's leaving by easier ways.", "at_100_C": {"r²SCAN+rVV10": -41.4, "HSE06+rVV10": -40.8, "rev-vdW-DF2": -35.5, "RPBE": -31.8, "spread_in_decades": 9.6}, "at_400_C": {"r²SCAN+rVV10": -17.2, "HSE06+rVV10": -16.8, "rev-vdW-DF2": -13.9, "RPBE": -11.9, "spread_in_decades": 5.3}}, "landing_from_above": {"height_A": 2.94, "nearest_neighbours_A": {"Ga": [2.64, 2.64, 2.77]}, "guest_hirshfeld_moment_muB": 0.46, "guest_bader_charge_e": -0.11, "largest_move_of_a_sheet_atom_A": 0.3, "cell_moment_muB": {"r²SCAN+rVV10": 1.0, "HSE06+rVV10": 1.0, "rev-vdW-DF2": 1.0, "RPBE": 1.0}, "highest_filled_and_lowest_empty_level_from_the_upper_vacuum_eV": {"r²SCAN+rVV10": [-6.18, -5.62], "HSE06+rVV10": [-6.48, -5.52]}}, "landing_from_below": {"height_A": -5.53, "nearest_neighbours_A": {"S": [3.82, 3.82, 3.85]}, "guest_hirshfeld_moment_muB": 2.79, "guest_bader_charge_e": 0.04, "largest_move_of_a_sheet_atom_A": 0.01, "cell_moment_muB": {"r²SCAN+rVV10": 3.0, "HSE06+rVV10": 3.0, "rev-vdW-DF2": 3.0, "RPBE": 3.0}, "highest_filled_and_lowest_empty_level_from_the_upper_vacuum_eV": {"r²SCAN+rVV10": [-5.53, -4.06], "HSE06+rVV10": [-5.8, -3.89]}}, "deepest_minimum": {"height_A": 2.44, "nearest_neighbours_A": {"Ga": [2.55, 2.55, 2.55]}, "guest_hirshfeld_moment_muB": 0.47, "guest_bader_charge_e": -0.2, "largest_move_of_a_sheet_atom_A": 0.44, "cell_moment_muB": {"r²SCAN+rVV10": 1.0, "HSE06+rVV10": 1.0, "rev-vdW-DF2": 1.0, "RPBE": 1.0}, "highest_filled_and_lowest_empty_level_from_the_upper_vacuum_eV": {"r²SCAN+rVV10": [-6.22, -5.61], "HSE06+rVV10": [-6.5, -5.53]}}, "top_of_the_path": {"height_A": -2.39, "nearest_neighbours_A": {"S": [2.42], "Ga": [2.51, 2.54, 2.54]}, "guest_hirshfeld_moment_muB": 0.07, "guest_bader_charge_e": 0.04, "sheet_bonds_opened": ["Ga–Ga from 2.47 to 3.81 Å", "Ga–S from 2.33 to 4.45 Å", "Ga–S from 2.33 to 4.45 Å"], "largest_move_of_a_sheet_atom_A": 2.37, "cell_moment_muB": {"r²SCAN+rVV10": 1.0, "HSE06+rVV10": 1.0, "rev-vdW-DF2": 1.0, "RPBE": 1.0}, "highest_filled_and_lowest_empty_level_from_the_upper_vacuum_eV": {"r²SCAN+rVV10": [-5.52, -4.93], "HSE06+rVV10": [-5.68, -4.84]}, "energy_of_bending_the_sheet_alone_eV": 5.42}, "path": {"about": "From above to below, in r²SCAN+rVV10, without the finer mesh. Energies count from the landing from above, and the images' include the smearing's entropy.", "steps": [{"minimum_eV": 0.0, "height_A": 2.94, "nearest_neighbours_A": {"Ga": [2.64, 2.64, 2.77]}}, {"hop": "climbed", "top_eV": 0.09, "images_height_A": [2.94, 2.83, 2.69, 2.53, 2.44], "images_eV": [0.0, 0.03, 0.09, 0.04, 0.02], "images_cell_moment_muB": [1.0, 1.0, 1.0, 1.0, 1.0]}, {"minimum_eV": 0.02, "height_A": 2.44, "nearest_neighbours_A": {"Ga": [2.55, 2.55, 2.55]}}, {"hop": "climbed", "top_eV": 3.56, "images_height_A": [2.44, 1.87, 1.31, 1.18, 1.19, 0.9, 0.22, -0.95, -1.26], "images_eV": [0.02, 0.73, 1.25, 1.41, 0.95, 2.26, 3.14, 3.56, 3.5], "images_cell_moment_muB": [1.0, 1.0, 1.0, 1.0, 1.0, 1.0, 1.0, 1.0, 1.0], "its_dips_relaxed": [{"minimum_eV": 0.85, "height_A": 1.29, "nearest_neighbours_A": {"Ga": [2.57, 2.6, 2.6, 2.66]}}]}, {"minimum_eV": 3.5, "height_A": -1.26, "nearest_neighbours_A": {"Ga": [2.56, 2.56, 2.58, 2.72]}}, {"hop": "climbed", "top_eV": 3.77, "images_height_A": [-1.26, -1.58, -2.06, -2.39, -3.07, -3.19, -2.93, -2.7, -2.68], "images_eV": [3.5, 3.55, 3.68, 3.77, 3.49, 3.26, 3.35, 3.22, 3.2], "images_cell_moment_muB": [1.0, 1.0, 1.0, 1.0, 1.0, 1.0, 1.0, 1.0, 1.0], "its_dips_relaxed": [{"minimum_eV": 3.26, "height_A": -3.21, "nearest_neighbours_A": {"S": [2.35], "Ga": [2.62, 2.62]}}]}, {"minimum_eV": 3.2, "height_A": -2.68, "nearest_neighbours_A": {"S": [2.27], "Ga": [2.57, 2.58, 2.65]}}, {"hop": "climbed", "top_eV": 3.41, "images_height_A": [-2.68, -2.67, -2.69, -3.05, -3.18, -3.52], "images_eV": [3.2, 3.21, 3.21, 3.41, 3.26, 2.94], "images_cell_moment_muB": [1.0, 1.0, 1.0, 1.0, 1.0, 1.0]}, {"minimum_eV": 2.94, "height_A": -3.52, "nearest_neighbours_A": {"S": [2.34], "Ga": [2.77, 2.77]}}, {"hop": "climbed", "top_eV": 3.09, "images_height_A": [-3.52, -3.44, -3.52, -3.68, -3.75], "images_eV": [2.94, 2.99, 3.09, 2.78, 2.72], "images_cell_moment_muB": [1.0, 1.0, 1.0, 1.0, 1.0]}, {"minimum_eV": 2.72, "height_A": -3.75, "nearest_neighbours_A": {"S": [2.42], "Ga": [2.61]}}, {"hop": "climbed", "top_eV": 3.09, "images_height_A": [-3.75, -3.85, -4.12, -4.34, -4.63, -4.76, -4.74], "images_eV": [2.72, 2.84, 3.09, 3.02, 2.8, 2.66, 2.61], "images_cell_moment_muB": [1.0, 1.0, 1.0, 1.0, 1.0, 1.0, 1.0]}, {"minimum_eV": 2.61, "height_A": -4.74, "nearest_neighbours_A": {"S": [2.45]}}, {"hop": "climbed", "top_eV": 2.83, "images_height_A": [-4.74, -4.77, -4.96, -5.68, -5.53], "images_eV": [2.61, 2.64, 2.83, 2.41, 2.38], "images_cell_moment_muB": [1.0, 1.0, 1.0, 3.0, 3.0]}, {"minimum_eV": 2.38, "height_A": -5.53, "nearest_neighbours_A": {"S": [3.82, 3.82, 3.85]}}], "crosses_this_far_from_the_axis_A": 0.5, "higher_paths_tops_eV": [3.99, 4.16]}, "structures": {"about": "Cartesian positions in Å, from r²SCAN+rVV10, of the guest and of 24 of the sheet's atoms about its way.", "cell": [[14.308, 0.0, 0.0], [-7.154, 12.391, 0.0], [0.0, 0.0, 19.0]], "empty": ["Ga -1.56 0.90 1.17", "Ga -1.74 1.00 -1.29", "S 0.00 0.00 -2.47", "S -1.74 2.99 2.26", "S -1.79 3.10 -2.29", "Ga 0.00 -1.80 1.17", "Ga 0.00 -2.01 -1.29", "S 1.72 -3.00 2.26", "S 1.79 -3.10 -2.29", "Ga 1.56 0.90 1.17", "Ga 1.74 1.00 -1.29", "S 3.46 0.01 2.26", "S 3.58 0.00 -2.29", "Ga 0.00 4.12 1.22", "S 1.74 2.99 2.26", "S 1.79 3.10 -2.29", "Ga 3.57 -2.06 1.22", "Ga 3.59 -2.07 -1.22", "S -3.46 0.01 2.26", "S -3.58 0.00 -2.29", "Ga -3.57 -2.06 1.22", "Ga -3.59 -2.07 -1.22", "S -1.72 -3.00 2.26", "S -1.79 -3.10 -2.29"], "landing_from_above": ["Sb 0.05 -0.03 2.98", "Ga -1.78 1.03 1.19", "Ga -1.76 1.02 -1.25", "S 0.03 -0.02 -2.26", "S -1.77 3.09 2.28", "S -1.77 3.09 -2.28", "Ga -0.08 -2.06 1.30", "Ga -0.02 -2.07 -1.15", "S 1.79 -3.12 2.28", "S 1.77 -3.09 -2.26", "Ga 1.74 1.10 1.30", "Ga 1.79 1.05 -1.15", "S 3.60 0.02 2.28", "S 3.56 0.01 -2.26", "Ga 0.02 4.16 1.22", "S 1.84 3.20 2.29", "S 1.79 3.09 -2.29", "Ga 3.56 -2.06 1.23", "Ga 3.57 -2.06 -1.20", "S -3.57 -0.01 2.28", "S -3.57 -0.01 -2.28", "Ga -3.59 -2.09 1.22", "Ga -3.58 -2.08 -1.22", "S -1.85 -3.19 2.29", "S -1.78 -3.10 -2.29"], "landing_from_below": ["Sb 1.98 -1.15 -5.56", "Ga -1.56 0.90 1.17", "Ga -1.74 1.00 -1.28", "S 0.00 0.00 -2.47", "S -1.74 3.00 2.26", "S -1.79 3.10 -2.29", "Ga 0.00 -1.80 1.17", "Ga 0.00 -2.01 -1.29", "S 1.72 -3.00 2.25", "S 1.79 -3.10 -2.29", "Ga 1.56 0.90 1.17", "Ga 1.74 1.00 -1.29", "S 3.46 0.01 2.25", "S 3.59 0.00 -2.29", "Ga 0.00 4.12 1.22", "S 1.74 2.99 2.25", "S 1.79 3.10 -2.29", "Ga 3.57 -2.06 1.22", "Ga 3.59 -2.07 -1.22", "S -3.46 0.01 2.26", "S -3.58 0.00 -2.29", "Ga -3.57 -2.06 1.22", "Ga -3.59 -2.07 -1.22", "S -1.72 -3.00 2.25", "S -1.79 -3.10 -2.29"], "deepest_minimum": ["Sb 0.00 0.00 2.57", "Ga -1.92 1.11 1.32", "Ga -1.83 1.06 -1.15", "S 0.00 0.00 -2.11", "S -1.84 3.20 2.31", "S -1.78 3.09 -2.28", "Ga 0.00 -2.22 1.32", "Ga 0.00 -2.12 -1.15", "S 1.85 -3.20 2.31", "S 1.78 -3.09 -2.28", "Ga 1.92 1.11 1.32", "Ga 1.83 1.06 -1.14", "S 3.69 0.00 2.31", "S 3.57 0.00 -2.28", "Ga 0.00 4.14 1.23", "S 1.84 3.20 2.31", "S 1.78 3.09 -2.28", "Ga 3.58 -2.07 1.23", "Ga 3.58 -2.07 -1.21", "S -3.69 0.00 2.31", "S -3.57 0.00 -2.28", "Ga -3.58 -2.07 1.23", "Ga -3.58 -2.07 -1.21", "S -1.85 -3.20 2.31", "S -1.79 -3.09 -2.28"], "top_of_the_path": ["Sb 0.17 -0.10 -2.53", "Ga -1.48 0.85 1.13", "Ga -2.00 1.15 -2.64", "S -0.95 0.55 -4.56", "S -1.74 2.98 2.26", "S -1.86 3.39 -2.45", "Ga 0.09 -1.90 1.19", "Ga -0.03 -2.28 -1.25", "S 1.79 -3.05 2.36", "S 1.86 -3.21 -2.21", "Ga 1.69 0.87 1.19", "Ga 1.96 1.17 -1.25", "S 3.54 -0.02 2.36", "S 3.71 -0.01 -2.21", "Ga 0.00 4.08 1.23", "S 1.74 2.97 2.30", "S 1.86 3.21 -2.29", "Ga 3.62 -2.09 1.31", "Ga 3.60 -2.08 -1.13", "S -3.46 0.02 2.27", "S -3.86 -0.08 -2.45", "Ga -3.53 -2.04 1.23", "Ga -3.56 -2.06 -1.21", "S -1.70 -2.99 2.30", "S -1.85 -3.21 -2.29"]}, "notes_on_the_results": {"doubts": ["The finer k-mesh moved r²SCAN+rVV10's binding energy from 2.55 to 2.96 eV, so it probably depends on the cell's size too.", "The finer k-mesh moved r²SCAN+rVV10's barrier from 3.77 to 4.03 eV, so it probably depends on the cell's size too."]}, "run_times": ["relaxation with r²SCAN+rVV10 in our DFT code (4 atoms): 8 s on 8 vCPUs (AMD EPYC).", "starting structures, relaxed by the learned potential PET-MAD-S 1.6 (63 atoms): 28 s on 4 vCPUs (AMD EPYC).", "r²SCAN+rVV10 relaxations in our DFT code, with searches for lower electronic states, 27 runs (63 to 64 atoms): 27 to 569 s each on 16 vCPUs (AMD EPYC, Intel Xeon, Intel Xeon 6975P-C).", "a search for resting places and paths, by the learned potential PET-MAD-S 1.6 (64 atoms): 1,126 s on 8 vCPUs (AMD EPYC).", "r²SCAN+rVV10 climbing elastic band in our DFT code, with a search for lower electronic states at its top, 12 runs (64 atoms): 337 to 1,708 s each on 16 vCPUs (AMD EPYC, Intel Xeon).", "single points in our DFT code, with searches for lower electronic states, by r²SCAN+rVV10, rev-vdW-DF2, RPBE, 6 runs (1 to 64 atoms): 31 to 801 s each on 16 vCPUs (AMD EPYC, Intel Xeon, Intel Xeon 6975P-C).", "HSE06+rVV10 single point in our DFT code, started from r²SCAN+rVV10's, with searches for lower electronic states, 4 runs (64 atoms): 19 to 27 s each on one H100.", "single points in our DFT code, with searches for lower electronic states, by r²SCAN+rVV10 (63 atoms): 55 s on 16 vCPUs (AMD EPYC).", "HSE06+rVV10 single point in our DFT code, started from r²SCAN+rVV10's, with searches for lower electronic states, 2 runs (1 to 63 atoms): 11 to 15 s each on one H200.", "r²SCAN+rVV10 relaxation of the solid metal in our DFT code (2 atoms): 10 s on 8 vCPUs (AMD EPYC)."]}